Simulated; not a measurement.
{"formula": "Ti9SnO20", "space_group": "C2/m", "property": "Bader charges", "method": {"name": "r²SCAN, with Bader's analysis of the density", "program": "our DFT code", "known_error": "In our tests on over 100 crystals, our DFT code's and VASP's mean charges of an element differed by 0.01 e in the median, and by about 0.3 e at most, in perchlorates, where our DFT code's match a calculation with all the electrons."}, "notes": ["Sites are numbered by element in the order of the structure's list, and are given only where an element's atoms differ by 0.05 e or more.", "A Bader charge is not an oxidation state: in a salt it's usually smaller, and in an alloy it also counts how the atoms share the space.", "Our own script averages the atoms' charges, and gives any maximum of the density on a bond between two like atoms of a non-metal or metalloid to those atoms.", "The values leave out spin–orbit coupling.", "The remaining notes are on the crystal's structure and ground state.", "The gap in r²SCAN is typically 20 to 30% too narrow, by our tests."], "structure": {"cell": {"a": 13.591, "b": 6.521, "c": 7.188, "beta": 94.26}, "sites": [["Ti", "2a", 0, 0, 0], ["Ti", "4i", 0.2007, 0, 0.189], ["Ti", "4i", 0.2067, 0, 0.6928], ["Ti", "4i", 0.4005, 0, 0.4037], ["Ti", "4i", 0.3999, 0, 0.906], ["Sn", "2c", 0, 0, 0.5], ["O", "4g", 0, 0.3058, 0], ["O", "4i", 0.0625, 0, 0.2503], ["O", "4i", 0.139, 0, 0.9441], ["O", "4i", 0.2603, 0, 0.4545], ["O", "4i", 0.3383, 0, 0.1401], ["O", "4i", 0.4611, 0, 0.6543], ["O", "8j", 0.1054, 0.201, 0.6063], ["O", "8j", 0.1989, 0.3051, 0.1995]], "relaxed_in": "r²SCAN", "starting_structure": "a calculated one from the Materials Project"}, "values": {"mean_charges_e": {"Ti": 2.38, "Sn": 2.63, "O": -1.2}, "charges_of_unlike_sites_e": {"O1": -1.19, "O2": -1.22, "O3": -1.18, "O4": -1.19, "O5": -1.19, "O6": -1.2, "O7": -1.24, "O8": -1.19}, "mean_basin_volumes_Å3": {"Ti": 6.9, "Sn": 9.6, "O": 12.3}}, "ground_state": {"method": "r²SCAN", "program": "our DFT code", "energy_above_hull_meV_per_atom": 23, "magnetic_order": "none"}, "run_times": {"this_property": ["Our DFT code, r²SCAN single point with Bader charges (30 atoms, 144 k-points): 19 s on 16 vCPUs (AMD EPYC)."]}}